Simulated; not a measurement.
{"material": "amorphous Hf oxynitride with 35% N", "nominal_atomic_percent": {"Hf": 37.01, "N": 22.05, "O": 40.94}, "how_its_cells_were_made": "The learned potential PET-MAD-S 1.6 cooled 6 melts of about 100 atoms (starting temperature 4400 to 4500 K) at 96 to 300 K/ps, with its pressure corrected to DFT's, to 45% of their starting temperature, and then to 300 K in a few ps. VASP, in r²SCAN+rVV10 without spin, then relaxed each glass's atoms and volume at 0 K. Springs kept the hot anions from pairing. So fast a quench leaves more disorder than a real glass has, and the composition may really crystallise or unmix.", "cell": "Number 1 of 6. One cell's values scatter about the glass's.", "atoms_in_the_cell": {"Hf": 37, "N": 22, "O": 41}, "structure": {"method": "A learned potential's quench, last relaxed in r²SCAN+rVV10 by our DFT code.", "cubic_cell_side_angstrom": 10.946, "positions_angstrom": {"Hf": [[7.78, 0.28, 9.7], [8.06, 0.4, 2.61], [9.66, 6.11, 1.82], [5.76, 1.99, 0.51], [3.32, 2.6, 8.93], [9.75, 9.1, 4.66], [2.02, 8.85, 9.38], [9.98, 4.15, 6.08], [10.04, 8.01, 10.33], [1.83, 3.03, 0.93], [6.55, 2.91, 7.96], [1.56, 5.73, 3.41], [4.69, 9.55, 3.12], [2.29, 6.0, 0.04], [5.08, 2.03, 4.23], [4.75, 5.48, 8.62], [8.68, 5.44, 8.65], [1.24, 8.62, 1.88], [0.5, 0.8, 2.82], [9.37, 2.99, 0.63], [3.29, 0.33, 0.85], [1.61, 2.81, 4.95], [7.37, 8.65, 7.95], [7.55, 3.85, 3.02], [1.85, 8.56, 5.62], [4.96, 8.22, 0.03], [10.73, 2.87, 8.78], [6.96, 10.89, 5.82], [4.53, 10.32, 8.31], [5.07, 5.96, 3.36], [6.86, 5.38, 0.16], [7.99, 6.49, 5.1], [0.08, 0.23, 10.27], [7.29, 7.87, 2.14], [4.84, 7.69, 6.28], [1.56, 5.86, 7.9], [1.38, 0.51, 7.15]], "N": [[5.71, 9.52, 6.8], [6.78, 4.79, 9.12], [7.15, 3.4, 0.9], [7.18, 5.8, 2.36], [0.58, 4.67, 4.84], [9.07, 7.36, 3.62], [0.64, 9.28, 0.05], [9.4, 1.65, 9.88], [3.66, 2.29, 0.02], [6.0, 1.52, 9.37], [0.31, 2.43, 6.63], [2.71, 4.67, 9.31], [0.24, 3.62, 10.82], [9.68, 1.44, 2.02], [1.31, 1.6, 9.01], [5.1, 7.71, 2.24], [4.72, 3.65, 7.79], [8.97, 5.57, 10.77], [1.32, 0.91, 0.97], [0.67, 6.59, 1.5], [1.06, 7.01, 9.47], [6.0, 6.76, 4.92]], "O": [[9.11, 8.02, 1.13], [6.4, 1.85, 6.12], [7.18, 0.53, 0.75], [4.61, 1.33, 2.29], [1.21, 7.73, 3.85], [8.86, 7.52, 8.75], [3.39, 0.98, 7.53], [10.72, 9.81, 2.91], [3.29, 5.89, 4.19], [3.53, 2.78, 5.12], [8.25, 8.49, 6.0], [5.32, 0.02, 4.54], [2.73, 9.48, 7.3], [9.5, 4.19, 2.35], [8.64, 10.79, 4.57], [10.78, 4.82, 8.04], [5.54, 3.92, 3.51], [4.88, 9.99, 1.01], [4.7, 6.0, 10.68], [9.21, 9.86, 10.05], [2.6, 4.81, 1.69], [2.85, 7.93, 0.45], [0.28, 9.75, 5.84], [6.19, 7.01, 7.74], [9.05, 5.94, 6.68], [8.7, 3.45, 7.75], [7.12, 1.86, 3.46], [3.53, 6.41, 7.19], [1.3, 2.76, 2.91], [6.9, 9.65, 2.94], [7.91, 10.76, 7.66], [6.83, 7.51, 0.17], [6.27, 9.6, 9.48], [1.39, 0.82, 4.74], [2.71, 9.96, 2.49], [0.99, 7.13, 6.51], [3.77, 8.65, 4.79], [4.07, 8.33, 9.08], [3.18, 10.54, 9.95], [0.6, 10.14, 8.54], [8.34, 4.39, 4.82]]}}, "density": {"method": "The volume that VASP's r²SCAN+rVV10 gave after the learned potential's quench.", "known_error": "It was 4% from the measured density (root mean square) in 45 oxide glasses and dense films.", "g_per_cm3": 9.58}, "thermal_conductivity": {"method": "Calculated by the harmonic theory of Allen and Feldman, in r²SCAN+rVV10 without spin, by our plane-wave PAW DFT code. That relaxed the cell's atoms again at its volume, to 0.003 eV/Å, and found its force constants by perturbation theory, at 500 eV and Γ. They were interpolated to 4×4×4 wavevectors, with the long-ranged forces of the Born charges. A mode's diffusivity sums its couplings to the others by the heat flux, and we gave that sum's delta function a Gaussian's standard deviation of 1.1 meV, which is four spacings of the lower half of the modes. The modes have Bose–Einstein statistics, and the structure is frozen at every temperature. Anharmonicity, the long free paths of sound waves, any electrons' heat and a film's interfaces are left out.", "known_error": "It usually reads low, and it failed its check on films. For about 55 bulk oxide glasses at room temperature, it gave a median 0.8 of the measured value, and 0.65 to 1.1 for eight in ten. About a quarter of those were measured as diffusivities, which we multiplied by our own heat capacities. For 19 oxide and nitride films the median was 0.8 too, but that range was 0.5 to 1.6, and it predicted the changes between one laboratory's films no better than assuming none. In–Zn and In–Ga–Zn oxides read 0.45 to 0.75, and no oxide of Hf or Zr could be checked. Other temperatures are nearly unchecked, and the cold values can be much lower still, as Si₃N₄'s was at 100 K.", "at_300_k_w_per_m_k": 0.775, "along_x_y_and_z_at_300_k_w_per_m_k": [0.741, 0.827, 0.756], "by_temperature_w_per_m_k": {"100 K": 0.396, "150 K": 0.532, "200 K": 0.638, "250 K": 0.717, "300 K": 0.775, "400 K": 0.848, "500 K": 0.889, "600 K": 0.914}}, "dielectric_response": {"method": "Perturbation theory in r²SCAN+rVV10 by our DFT code, on a shifted 2×2×2 mesh, with the ions' part from the harmonic modes at Γ. One soft mode can dominate that part in a cell.", "known_error": "These weren't themselves checked against measurements. In 356 oxide cells both constants were a median 2% above those of a method in VASP, whose static constant erred by about 25% against measured oxides. That one was 1.6 to 1.8 times too high for five of nine films with much La or Zr, and only 0.4 to 0.6 of the four highest measured constants, those of Nb₂O₅, SrTa₂O₆, LaLuO₃ and a bismuth borate.", "electronic_dielectric_constant": 5.37, "static_dielectric_constant": 23.0, "mean_born_charges_e": {"Hf": 4.84, "N": -3.18, "O": -2.66}}, "notes_on_the_results": {"remarks": ["1 of the 6 melts showed Bragg peaks at first, and ended amorphous only when cooled again, faster."]}, "run_times": ["r²SCAN+rVV10 relaxation, perturbation theory with a field and Allen–Feldman sums in our DFT code (100 atoms): 1,041 s on 16 vCPUs (AMD EPYC)."]}